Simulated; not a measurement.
{"formula": "AgAlSe2", "space_group": "I-42d", "property": "the band gap in LAK, TASK, mTASK or HLE17, semilocal stand-ins for a hybrid", "method": {"name": "a meta-GGA made for gaps, starting from the crystal as relaxed in r²SCAN", "program": "VASP 6.6.1", "settings": {"functional": "mTASK"}, "run_in": "mTASK", "in_general": "Each meta-GGA is self-consistent on the ground state's structure and magnetic order, without spin–orbit coupling. In our tests against measured gaps, mean errors for s–p semiconductors and wide-gap insulators were: TASK +0.1 and −0.5 eV, mTASK +0.4 and +0.5, LAK −0.2 and −2.4, HLE17 −0.3 and −1.7, and r²SCAN −0.6 and −2.5. All were low for oxides with empty d shells, and TASK averaged −0.7 in oxides and fluorides. VASP gives the levels, and our own scripts find the band edges. Any check in GPAW calls Libxc through a wrapper of our own for LAK and HLE17, and makes some of its PAW files afresh."}, "values": {"band_gap_in_mTASK_in_eV": 3.07, "excess_of_the_least_direct_gap_over_the_band_gap_in_mTASK_in_eV": 0}, "structure": {"cell": {"a": 6, "c": 10.939}, "sites": [["Ag", "4a", 0, 0, 0], ["Al", "4b", 0, 0, 0.5], ["Se", "8d", 0.2876, 0.25, 0.125]], "relaxed_in": "r²SCAN", "starting_structure": "a measured one from the Crystallography Open Database"}, "notes_on_the_results": {"notes": ["Band gap in mTASK, by VASP, on the structure that r²SCAN gave: 3.07 eV, direct, at Γ.", "Band gap in r²SCAN itself, by our DFT code in the ground state: 1.79 eV, direct, at Γ."]}, "run_times": {"this_calculation": ["VASP, mTASK ground state and band-edge search (8 atoms, 75 k-points): 71 s on 16 vCPUs (AMD EPYC)."]}}